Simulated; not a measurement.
{"formula": "NbVO4", "space_group": "P2/c", "property": "magnetocrystalline anisotropy and orbital moments", "method": {"name": "r²SCAN with spin–orbit coupling, in the projected form, by second variation", "program": "dft", "known_error": "Our tests hardly cover such a crystal, and so don't give its error. r²SCAN has no unique form for spins that can tilt. On 60 random magnets with small cells, in the DFT code but with older PAW data and coarser k-meshes, the spin–orbit part in its multicollinear form, which we trust less, differed from the projected form's by a median of 21%, and had the other sign for 6. In the projected form, second variation came within 10% of self-consistent runs for 56 of the 58 of those that had both."}, "notes": ["Spin–orbit coupling is added to the collinear state by second variation. In r²SCAN the spin moments within atomic spheres are V ±1.48 μB. This calculation leaves out the U, so its moments and gap differ from the ground state's. Without spin–orbit coupling, and on a rough k-mesh, the gap is about 0.9 eV.", "The anisotropy is for 0 K, and includes the dipolar energy. We haven't tested the orbital moments against measurements.", "The remaining notes are on the crystal's structure and ground state.", "In our tests on oxides, the gap in r²SCAN with a U missed measured ones by 0.5 eV on average, and was about as often too wide as too narrow.", "r²SCAN+U can choose the wrong magnetic order, or give one to a crystal that really has none."], "caution": "Some of these results are doubtful; see the notes after them.", "structure": {"cell": {"a": 4.655, "b": 5.588, "c": 5.044, "beta": 91.82}, "sites": [["Nb", "2e", 0, 0.1814, 0.25], ["V", "2f", 0.5, 0.6566, 0.25], ["O", "4g", 0.2245, 0.1164, 0.5816], ["O", "4g", 0.2696, 0.3831, 0.0891]], "relaxed_in": "r²SCAN+U (U = 1 eV on V)", "starting_structure": "a calculated one from the Open Quantum Materials Database"}, "values": {"anisotropy_constant_MJ_per_m3": 0.039, "anisotropy_energy_meV_per_magnetic_atom": 0.016, "easy_axis": "[1 0 0.87]", "hard_axis": "[1 0 −1]", "direction_is_clear_of_the_known_error": false, "orbital_moments_μB": {"spins along [1 0 0.87]": {"V": -0.039}, "spins along b": {"V": -0.037}}}, "ground_state": {"method": "r²SCAN+U", "program": "dft", "energy_above_hull_meV_per_atom": 0, "magnetic_order": "antiferromagnetic"}, "notes_on_the_results": {"notes": ["In the calculated order, spins are opposed in all of the V–V pairs at 3.07 Å. The real crystal's pattern can be another.", "These values may be far off, even in sign, since it is an insulator whose V has 2 of one spin's d orbitals, and none of the other's, over 80% full.", "The easiest direction comes out as [1 0 0.87]. Spins along b cost 0.0161 meV per magnetic atom more, and along [1 0 −1], the hardest, 0.1349. The barrier between the first two is K = 0.0393 MJ/m³, to within about 0.0001 from the k-points and their smearing. K is less than semilocal functionals usually miss by in an insulator, so which direction is easier isn't settled.", "In meV per magnetic atom, the energy along b less that along [1 0 0.87] is made of +0.0140 from spin–orbit coupling in second variation and +0.0020 from the dipolar fields between the atoms (without a sample's shape). Half the change in each element's spin–orbit energy is Nb +0.0046, V +0.0089, O +0.0006. That splits what two elements cause together equally between them, and would add up to the first part if second order were exact.", "Orbital moments are means over a site's atoms, projected on orthogonalised (Löwdin) atomic orbitals, in second variation, and positive where parallel to the atom's spin.", "The dipolar part is summed over the spin density of the run without spin–orbit coupling. It leaves out each atom's field on itself, taking an atom to be all the points that lie nearest to it. With touching spheres as the atoms, it would be +0.0017 meV per magnetic atom, in place of +0.0020.", "In its projected form, r²SCAN sees the spin density only along the direction that is being tested, so a tilt of the spins away from that direction has no exchange field.", "The finest k-mesh has 600 points, with a smearing of 0.05 eV. The directions are compared by their free energies at that smearing. The PAW data and the cutoff, of 594 eV, are the defaults of the DFT code."]}, "run_times": {"this_property": ["r²SCAN single point, 2 runs (24 atoms, spin-polarised): 49 s (40 k-points) and 75 s (75 k-points) on 4 vCPUs (Intel Xeon).", "NumPy and SciPy, dipolar sum over the spin density: 31 s on 4 vCPUs (Intel Xeon).", "r²SCAN single point with force-theorem magnetic anisotropy, continued from the converged state (24 atoms, 75 k-points, 600-point k-mesh for the non-self-consistent bands, spin-polarised): 10 min on 4 vCPUs (Intel Xeon).", "Together these used 51 vCPU-minutes."]}}